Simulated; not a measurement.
{"formula": "TlIBr4", "space_group": "C2/c", "property": "band gap", "method": {"name": "HSE06, without phonons or spin–orbit coupling, but for the values that name the coupling", "program": "dft", "known_error": "In our tests on 150 semiconductors to which it gave 1 to 4 eV, HSE06 missed the measured gap by 0.3 eV on average, and was up to about 1 eV too narrow in ionic ones."}, "notes": ["HSE06's band edges were sought on its k-mesh, at points where the ground state's bands lie at or near their edges, and where its own levels pointed to a narrower gap. So a place that symmetry doesn't fix is usually taken from those bands, and is only rough.", "The change that spin–orbit coupling makes to the gap is from HSE06 made self-consistent with it.", "In our tests on 16 gaps under 4 eV, HSE06 with the coupling was 0.2 eV narrower than measured on average, and it can be 1 eV narrower in an ionic crystal.", "Coordinates of k are in the reciprocal axes of the conventional cell."], "caution": "The crystal's structure or ground state is in some doubt; see the notes after the results.", "structure": {"cell": {"a": 7.454, "b": 18.619, "c": 6.864, "beta": 93.91}, "sites": [["Tl", "4e", 0, 0.0509, 0.25], ["I", "4e", 0, 0.6609, 0.25], ["Br", "8f", 0.1713, 0.1615, 0.0594], ["Br", "8f", 0.2283, 0.0465, 0.5885]], "relaxed_in": "r²SCAN+rVV10", "starting_structure": "a calculated one from the Alexandria database"}, "values": {"band_gap_eV": 1.77, "gap_type": "indirect, but nearly direct", "valence_top_at": "near k = (0, 0.08, 0.2)", "conduction_bottom_at": "Γ", "least_direct_gap_eV": 1.78, "least_direct_gap_at": "Γ", "band_gap_with_spin_orbit_eV": 1.7, "gap_type_with_spin_orbit": "direct, or nearly so", "least_direct_gap_with_spin_orbit_eV": 1.7}, "ground_state": {"method": "r²SCAN+rVV10", "program": "dft", "energy_above_hull_meV_per_atom": 45, "band_gap_eV": 1.18, "band_gap_with_spin_orbit_eV": 1.12, "magnetic_order": "none"}, "notes_on_the_results": {"notes": ["At their nearest, the two edges' k-points lie 0.19 Å⁻¹ apart.", "The remaining notes are on the crystal's structure and ground state.", "The crystal's relaxation moved far from the starting structure."]}, "run_times": {"this_property": ["HSE06 single point with band energies (12 atoms, 32 k-points, bands at 6 k-points): 26 s on 32 vCPUs (Intel Xeon).", "HSE06 single point with band energies (12 atoms, 12 k-points, bands at 1 k-point): 10 s on 16 vCPUs (AMD EPYC).", "HSE06+SOC single point with band energies (12 atoms, 12 k-points, bands at 1 k-point): 61 s on 32 vCPUs (Intel Xeon).", "Together these used 49 vCPU-minutes."]}}